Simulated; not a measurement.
{"formula": "SrCoP2O7", "space_group": "P2_1/c", "property": "electronic permittivity and Born charges", "method": {"name": "HSE06 perturbation theory, with the ions held, on the structure from r²SCAN+U (U = 2.3 eV on Co), in its magnetic order", "program": "dft", "known_error": "In our tests of HSE06 on 15 magnetic insulators, beside four in which it gave no value or didn't finish, the electronic permittivity was typically 6% from the measured one, and no crystal's mean error was much over 10%, except in two compounds of Eu, whose values were 20 and 51% too high."}, "notes": ["The indices and the reflectance, at normal incidence, hold well below the gap and above the vibrations, and the polarisability is by Clausius and Mossotti's relation. A single permittivity is a mean over directions, and the single index and the reflectance follow from the mean electronic permittivity. The principal indices are listed lowest first, and the birefringence is their spread.", "Tensors have x along a and y in the plane of a and b, and a Born tensor is that of the atom at its site's listed position, with a row for each direction of the field. An element's sites are numbered in the structure's order.", "The structure's stability wasn't tested in HSE06.", "The remaining notes are on the crystal's structure and ground state.", "In our tests on oxides, the gap in r²SCAN with a U missed measured ones by 0.5 eV on average, and was about as often too wide as too narrow.", "r²SCAN+U can choose the wrong magnetic order, or give one to a crystal that really has none."], "caution": "The crystal's structure or ground state is in some doubt; see the notes after the results.", "structure": {"cell": {"a": 5.337, "b": 8.243, "c": 13.774, "beta": 112.68}, "sites": [["Sr", "4e", 0.0082, 0.1609, 0.2219], ["Co", "4e", 0.2829, 0.6493, 0.6048], ["P", "4e", 0.3344, 0.1996, 0.0193], ["P", "4e", 0.4176, 0.0352, 0.6655], ["O", "4e", 0.1139, 0.1846, 0.9095], ["O", "4e", 0.1935, 0.0601, 0.7053], ["O", "4e", 0.2688, 0.0986, 0.1], ["O", "4e", 0.3198, 0.1135, 0.55], ["O", "4e", 0.3179, 0.6191, 0.7655], ["O", "4e", 0.3775, 0.6668, 0.4733], ["O", "4e", 0.4784, 0.6413, 0.1525]], "relaxed_in": "r²SCAN+U (U = 2.3 eV on Co)", "starting_structure": "a measured one from the Crystallography Open Database"}, "values": {"electronic_permittivity": 2.73, "refractive_index": 1.65, "principal_refractive_indices": [1.643, 1.655, 1.657], "birefringence": 0.014, "reflectance_below_the_gap": 0.06, "electronic_polarisability_Å3_per_formula_unit": 12.2, "electronic_permittivity_tensor": [[2.74, 0, 0], [0, 2.75, 0], [0, 0, 2.7]], "born_charges_e": [{"site": "Sr", "mean": 2.57, "tensor": [[2.76, 0.01, 0], [-0.09, 2.51, 0], [-0.02, 0.09, 2.45]]}, {"site": "Co", "mean": 2.29, "tensor": [[2.25, 0.11, -0.21], [0.24, 2.43, 0.13], [0.02, 0.22, 2.21]]}, {"site": "P1", "mean": 3.6, "tensor": [[3.65, -0.03, 0.37], [0.13, 3.61, -0.18], [-0.26, 0.62, 3.53]]}, {"site": "P2", "mean": 3.56, "tensor": [[3.22, -0.01, -0.04], [-0.15, 3.91, -0.55], [0.02, 0.12, 3.56]]}, {"site": "O1", "mean": -1.71, "tensor": [[-1.88, -0.1, -0.57], [-0.15, -1.12, 0.03], [-0.52, -0.02, -2.12]]}, {"site": "O2", "mean": -1.68, "tensor": [[-2.15, 0.1, 0.37], [0.04, -1.59, 0.09], [0.4, -0.04, -1.3]]}, {"site": "O3", "mean": -1.73, "tensor": [[-1.52, -0.22, 0.35], [-0.34, -1.99, 0.48], [0.41, 0.31, -1.66]]}, {"site": "O4", "mean": -1.78, "tensor": [[-0.93, -0.19, 0.1], [-0.18, -2.35, 1.0], [0.16, 1.04, -2.05]]}, {"site": "O5", "mean": -1.73, "tensor": [[-1.7, 0.33, -0.33], [0.29, -1.61, 0.18], [-0.38, 0.29, -1.89]]}, {"site": "O6", "mean": -1.69, "tensor": [[-2.42, -0.24, 0.07], [-0.21, -1.12, -0.03], [0.31, 0.14, -1.52]]}, {"site": "O7", "mean": -1.72, "tensor": [[-1.29, -0.11, -0.1], [-0.16, -2.67, 0.27], [-0.13, 0.38, -1.21]]}]}, "ground_state": {"method": "r²SCAN+U", "program": "dft", "energy_above_hull_meV_per_atom": 0, "magnetic_order": "antiferromagnetic", "kind_of_order_is_decided_in_this_method": false}, "notes_on_the_results": {"notes": ["The remaining notes are on the crystal's structure and ground state.", "The magnetic order is undecided, since the lowest states are too close to rank with confidence."]}, "run_times": {"this_property": ["HSE06 single point (44 atoms, 6 k-points, spin-polarised): 11 min on 16 vCPUs (AMD EPYC).", "HSE06 DFPT permittivity and Born charges with their ground state (44 atoms, 6 k-points, spin-polarised): 44 min on 32 vCPUs (AMD EPYC).", "Together these used 27 vCPU-hours."]}}